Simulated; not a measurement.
{"formula": "C10H10CuN2O6P2", "space_group": "P-1", "property": "electric field gradients and quadrupole couplings", "method": {"name": "r²SCAN+rVV10", "program": "dft", "known_error": "In our tests on 74 crystals, none a known magnet or with a U, 83 quadrupole couplings lay typically 10% from the measured ones, but small ones can be far off, and in four salts with nearly degenerate d orbitals Fe's Mössbauer splittings were mostly 1.6 to 3 times too large."}, "notes": ["The gradients are for atoms at rest. Vzz is the tensor's principal value of largest size. A coupling is the size of eQVzz/h, for the isotope's tabulated quadrupole moment Q (Stone, IAEA, INDC(NDS)-0833, 2021). A site's number counts its element's sites in the structure's order.", "The gradients are those of the magnetic state, whose order, uneven filling of the orbitals or slight distortion can give a site a gradient or an asymmetry that the structure's symmetry forbids. Where it makes a site's atoms differ, the largest is given. An NQR line leaves out the hyperfine field of that order, which would split it.", "Our tests had no ²H, and no ¹⁴N in a molecule. Where water or a CH₃, NH₃ or NH₄ group turns, a measured coupling is an average, and can be far smaller.", "The remaining notes are on the crystal's structure and ground state.", "r²SCAN binds monovalent Cu in oxides too weakly against divalent Cu and the metal, by about 0.1 eV for each Cu atom in our test against measurement. So it makes Cu₂O unstable against CuO and Cu, though the real one is stable.", "Without a U, the gap in r²SCAN+rVV10 of a compound with moments on an open d shell can be several times too narrow.", "r²SCAN+rVV10 can choose the wrong magnetic order, or give one to a crystal that really has none."], "caution": "Some of these results are doubtful; see the notes after them.", "structure": {"cell": {"a": 8.279, "b": 8.699, "c": 10.471, "alpha": 66.65, "beta": 69.83, "gamma": 70.95}, "sites": [["N", "2i", 0.1505, 0.1509, 0.0945], ["N", "2i", 0.1588, 0.5331, 0.1627], ["H", "2i", 0.1121, 0.2108, 0.475], ["H", "2i", 0.1518, 0.7664, 0.3522], ["H", "2i", 0.2208, 0.3049, 0.6823], ["H", "2i", 0.2347, 0.8658, 0.6332], ["H", "2i", 0.351, 0.2798, -0.0046], ["H", "2i", 0.3792, 0.6289, 0.0419], ["H", "2i", 0.4276, 0.2079, 0.4319], ["H", "2i", 0.453, 0.7929, 0.3238], ["H", "2i", 0.4335, 0.5791, 0.7896], ["H", "2i", 0.4432, 0.9441, 0.8606], ["Cu", "2i", 0.0064, 0.6862, 0.031], ["C", "2i", 0.0818, 0.421, 0.2827], ["C", "2i", 0.0935, 0.0098, 0.1917], ["C", "2i", 0.1751, 0.3027, 0.3815], ["C", "2i", 0.1999, 0.8789, 0.2752], ["C", "2i", 0.3133, 0.1648, 0.0772], ["C", "2i", 0.3278, 0.5336, 0.1395], ["C", "2i", 0.3517, 0.3009, 0.3568], ["C", "2i", 0.3685, 0.8939, 0.2589], ["C", "2i", 0.4258, 0.0392, 0.1579], ["C", "2i", 0.429, 0.4187, 0.2342], ["P", "2i", 0.1306, 0.989, 0.7975], ["P", "2i", 0.1494, 0.5544, 0.7035], ["O", "2i", 0.1419, 0.1551, 0.8024], ["O", "2i", 0.155, 0.4765, 0.8616], ["O", "2i", 0.1795, 0.8291, 0.9194], ["O", "2i", 0.209, 0.7176, 0.6155], ["O", "2i", 0.2448, 0.9722, 0.6474], ["O", "2i", 0.2537, 0.4192, 0.6223]], "relaxed_in": "r²SCAN+rVV10", "starting_structure": "a measured one from the Crystallography Open Database"}, "values": {"sites": {"N1": {"Vzz_1e21_V_per_m2": -5.84, "asymmetry": 0.13, "isotope": "14N", "quadrupole_coupling_size_MHz": 2.88, "highest_NQR_line_MHz": 2.25}, "N2": {"Vzz_1e21_V_per_m2": -5.74, "asymmetry": 0.1, "isotope": "14N", "quadrupole_coupling_size_MHz": 2.84, "highest_NQR_line_MHz": 2.2}, "H1": {"Vzz_1e21_V_per_m2": 2.87, "asymmetry": 0.04, "isotope": "2H", "quadrupole_coupling_size_MHz": 0.199, "highest_NQR_line_MHz": 0.151}, "H2": {"Vzz_1e21_V_per_m2": 2.87, "asymmetry": 0.06, "isotope": "2H", "quadrupole_coupling_size_MHz": 0.198, "highest_NQR_line_MHz": 0.151}, "H3": {"Vzz_1e21_V_per_m2": 2.43, "asymmetry": 0.14, "isotope": "2H", "quadrupole_coupling_size_MHz": 0.168, "highest_NQR_line_MHz": 0.132}, "H4": {"Vzz_1e21_V_per_m2": 2.03, "asymmetry": 0.14, "isotope": "2H", "quadrupole_coupling_size_MHz": 0.14, "highest_NQR_line_MHz": 0.11}, "H5": {"Vzz_1e21_V_per_m2": 2.8, "asymmetry": 0.06, "isotope": "2H", "quadrupole_coupling_size_MHz": 0.193, "highest_NQR_line_MHz": 0.148}, "H6": {"Vzz_1e21_V_per_m2": 2.8, "asymmetry": 0.06, "isotope": "2H", "quadrupole_coupling_size_MHz": 0.193, "highest_NQR_line_MHz": 0.148}, "H7": {"Vzz_1e21_V_per_m2": 2.84, "asymmetry": 0.03, "isotope": "2H", "quadrupole_coupling_size_MHz": 0.196, "highest_NQR_line_MHz": 0.149}, "H8": {"Vzz_1e21_V_per_m2": 2.77, "asymmetry": 0.04, "isotope": "2H", "quadrupole_coupling_size_MHz": 0.192, "highest_NQR_line_MHz": 0.146}, "H9": {"Vzz_1e21_V_per_m2": 2.8, "asymmetry": 0.06, "isotope": "2H", "quadrupole_coupling_size_MHz": 0.193, "highest_NQR_line_MHz": 0.148}, "H10": {"Vzz_1e21_V_per_m2": 2.83, "asymmetry": 0.05, "isotope": "2H", "quadrupole_coupling_size_MHz": 0.195, "highest_NQR_line_MHz": 0.149}, "Cu": {"Vzz_1e21_V_per_m2": -11.8, "asymmetry": 0.12, "Vzz_axis": "at 89° to its shortest bond (to O)", "isotope": "63Cu", "quadrupole_coupling_size_MHz": 62.8, "highest_NQR_line_MHz": 31.5}, "C1": {"Vzz_1e21_V_per_m2": -2.77, "asymmetry": 0.95}, "C2": {"Vzz_1e21_V_per_m2": -2.65, "asymmetry": 0.94}, "C3": {"Vzz_1e21_V_per_m2": 3.26, "asymmetry": 0.12}, "C4": {"Vzz_1e21_V_per_m2": 3.21, "asymmetry": 0.07}, "C5": {"Vzz_1e21_V_per_m2": 3.01, "asymmetry": 0.93}, "C6": {"Vzz_1e21_V_per_m2": 3.06, "asymmetry": 0.92}, "C7": {"Vzz_1e21_V_per_m2": 4.29, "asymmetry": 0.04}, "C8": {"Vzz_1e21_V_per_m2": 4.11, "asymmetry": 0.05}, "C9": {"Vzz_1e21_V_per_m2": 3.31, "asymmetry": 0.09}, "C10": {"Vzz_1e21_V_per_m2": 3.27, "asymmetry": 0.12}, "P1": {"Vzz_1e21_V_per_m2": -2.82, "asymmetry": 0.64}, "P2": {"Vzz_1e21_V_per_m2": -3.2, "asymmetry": 0.53}, "O1": {"Vzz_1e21_V_per_m2": 7.96, "asymmetry": 0.11, "isotope": "17O", "quadrupole_coupling_size_MHz": 4.93, "highest_NQR_line_MHz": 1.47}, "O2": {"Vzz_1e21_V_per_m2": 7.56, "asymmetry": 0.76, "isotope": "17O", "quadrupole_coupling_size_MHz": 4.68, "highest_NQR_line_MHz": 1.29}, "O3": {"Vzz_1e21_V_per_m2": 7.91, "asymmetry": 0.55, "isotope": "17O", "quadrupole_coupling_size_MHz": 4.89, "highest_NQR_line_MHz": 1.4}, "O4": {"Vzz_1e21_V_per_m2": 8.14, "asymmetry": 0.18, "isotope": "17O", "quadrupole_coupling_size_MHz": 5.04, "highest_NQR_line_MHz": 1.5}, "O5": {"Vzz_1e21_V_per_m2": 9.96, "asymmetry": 0.78, "isotope": "17O", "quadrupole_coupling_size_MHz": 6.17, "highest_NQR_line_MHz": 1.69}, "O6": {"Vzz_1e21_V_per_m2": 10.4, "asymmetry": 0.8, "isotope": "17O", "quadrupole_coupling_size_MHz": 6.46, "highest_NQR_line_MHz": 1.77}}}, "ground_state": {"method": "r²SCAN+rVV10", "program": "dft", "energy_above_hull_meV_per_atom": 215, "magnetic_order": "ferromagnetic", "kind_of_order_is_decided_in_this_method": false}, "notes_on_the_results": {"notes": ["By Löwdin's projections, Cu's d orbitals hold 9.29 electrons, and dxy + dx²−y² − (dxz + dyz)/2 − dz² is −0.60, with z along the axis of Vzz. These counts move charge from anions to cations, so they compare only between sites with like neighbours, and to about 0.03 electron. A positive imbalance makes Vzz more positive, but uneven p orbitals, which aren't counted, often outweigh it.", "Where the asymmetry is near 1, Vzz's sign and axis say little.", "The remaining notes are on the crystal's structure and ground state.", "The magnetic order is undecided, since the lowest states are too close to rank with confidence.", "The gap depends on the order: in r²SCAN+rVV10 and on the same k-points, another state, with opposed spins and no net moment, has a gap that is 0.07 eV wider."]}, "run_times": {"this_property": ["r²SCAN+rVV10 single point with electric field gradients (62 atoms, 96 k-points, spin-polarised): 1.9 min on 16 vCPUs (AMD EPYC).", "r²SCAN+rVV10 single point (62 atoms, 96 k-points, spin-polarised): 2.5 min on 16 vCPUs (AMD EPYC).", "Together these used 71 vCPU-minutes."]}}